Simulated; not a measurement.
{"formula": "AgCuS", "space_group": "Cmcm", "property": "point defect", "of": {"defect": "Cu vacancy"}, "method": {"name": "HSE06 supercell at one k-point, with the atoms held where r²SCAN left them after a search in PBEsol, and corrected for its size", "program": "VASP 6.6.1, with our DFT code for the band gap and the permittivities, and pydefect 0.10.1 for the correction"}, "notes": ["A shallow level's depth isn't the hybrid's own, since the model takes its mass and permittivity from the study in r²SCAN.", "The remaining notes are on the crystal's structure and ground state.", "r²SCAN puts Cu's and Ag's filled d levels too high, so such a compound's gap is typically 0.6 to 1.1 eV too narrow, and can close."], "caution": "Some of these results are doubtful; see the notes after them.", "values": {"host_band_gap_eV": 1.02, "stable_charges": [0, -1], "transition_levels": [{"charges": "0/-1", "above_valence_band_eV": 0.04, "below_conduction_band_eV": 0.98, "kind": "shallow acceptor"}]}, "structure": {"cell": {"a": 3.93, "b": 6.767, "c": 8.273}, "sites": [["Ag", "4a", 0, 0, 0], ["Cu", "4c", 0, 0.4708, 0.25], ["S", "4c", 0, 0.8072, 0.25]], "relaxed_in": "r²SCAN", "starting_structure": "a measured one from the Crystallography Open Database"}, "ground_state": {"method": "r²SCAN", "program": "our DFT code", "energy_above_hull_meV_per_atom": 17, "magnetic_order": "none"}, "notes_on_the_results": {"notes": ["Charges from +1 to −1 were calculated, in a supercell of 48 atoms whose images lie 10.4 Å apart. There, at one mean-value k-point, away from Γ, VASP relaxed six defect structures with PBEsol, and then, with r²SCAN, the best at each charge that the defect held. A relaxation stops, often at its first step in the second functional, once it is predicted to gain under 4 meV more in the first or 8 meV in the second, and that gain is counted. One that runs out of steps may have up to 50 meV left. The size correction (after Kumagai and Oba) uses a static permittivity of 11.0 to 13.0 by axis, from our DFT code's perturbation theory with r²SCAN. That functional gives this crystal a direct gap of only 0.43 eV, so the permittivity is a rough one, from a coarse k-mesh that avoids the points of high symmetry.", "VASP then ran HSE06 on two of the defect's structures and on the perfect cell, with the atoms held. Those are the states that were stable in r²SCAN or might become so, and the hybrid hasn't tested any other charge. The valence-band top is the perfect cell's highest level, moved by r²SCAN's step from its k-point to the true top, and the gap of 1.0 eV is HSE06's by our DFT code.", "As the Fermi level rises through the gap, the defect's charge goes from 0 to −1. (0/−1) is shallow: no deeper state of its hole was found, and a hydrogen-like model with a calculated band mass of 0.48 free-electron masses binds it by roughly 0.045 eV. No positive state was found to be stable in the gap.", "Counting from the valence-band top, the study from r²SCAN's energies, in the same gap, has (0/−1) shallow, about 0.045 eV from the valence-band top by a hydrogen-like model.", "At a charge of −1, its 3 nearest S (at first 2.26 Å away) move about 0.05 Å inwards.", "Another form of this crystal is 1 meV per atom lower, so this one may be unstable to a distortion that this supercell can't hold.", "The remaining notes are on the crystal's structure and ground state.", "The crystal's relaxation began in space group Cmc2_1 with 6 atoms in the primitive cell, and ended within 0.03 Å of the higher symmetry of space group Cmcm."], "on_the_method": {"known_error": "This sort of defect wasn't checked systematically, but donors' levels deeper than 0.1 eV were 0.3 eV from measured ones on average, and anion vacancies' 0.5 eV."}}, "run_times": {"this_property": ["Our DFT code, r²SCAN single point, 2 runs (6 atoms): 13 s (108 k-points) and 27 s (384 k-points) on 4 vCPUs (Intel Xeon).", "Our DFT code, HSE06 single point with band energies (6 atoms, 144 k-points, bands at 4 k-points): 51 s on 16 vCPUs (Intel Xeon).", "Our DFT code, r²SCAN single point with band energies (6 atoms, 180 k-points, bands at 4 k-points): 16 s on 4 vCPUs (Intel Xeon).", "Our DFT code, r²SCAN DFPT permittivity and Born charges with their ground state (6 atoms, 108 k-points): 10 min on 4 vCPUs (Intel Xeon).", "Our DFT code, r²SCAN DFPT Γ-point phonons with their ground state (6 atoms, 108 k-points): 4.6 min on 16 vCPUs (Intel Xeon).", "pydefect, finite-size charge corrections, 6 runs: 2 s each on 4 vCPUs (AMD EPYC), summing to 12 s.", "Its runs, timed or not, include those on the perfect crystal, and the semilocal search for the defect's structures."]}}